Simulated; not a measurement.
{"formula": "TlNiF3", "space_group": "P6_3/mmc", "property": "relaxed structure and formation energy", "method": {"name": "r²SCAN+U (U = 2.4 eV on Ni)", "program": "our DFT code", "known_error": "On oxides and halides with a U in our tests, it missed measured formation enthalpies by 0.03 eV per atom and volumes by 1% on average. Its competing phases and elements may have used one too. Put on one zero, their energies agreed within 0.13 meV per atom in nine of ten, but about one magnetic run in fifty ended in another state."}, "notes": ["A learned potential took the relaxation's first steps, and DFT finished it. No distortion of lower symmetry was looked for, except any that an order of spins or orbitals brings, so the crystal may be unstable against one.", "The values with spin–orbit coupling rest on a further run, with no atom moved and the spins started along c. All the others leave it out. In our tests on six compounds, our DFT code and VASP differed by 0.01 eV per atom on average in the coupling's effect on the formation energy.", "The hull is built from a list of measured and predicted phases of these elements, in the same method. Most of those were relaxed by a learned potential and then loosely by DFT, which in a few left the potential's cell as it was.", "The energies of the metals with a U, and of O₂, F₂ and Cl₂, each have a shift that is fitted to measured formation enthalpies.", "In our tests on fluorides of Cr and Co, the method favoured the metal's higher valence by about 0.2 eV per metal atom, which bears on the energy above the hull.", "A label such as Tl1 counts that element's sites, in the structure's order.", "The formation energy is relative to hcp Tl, Ni's fitted energy and F₂'s fitted energy.", "In our tests on five chlorides and bromides, the gap in r²SCAN with a U was up to 1.5 eV too narrow. We have tested no fluoride, whose gap may be several eV too narrow.", "r²SCAN+U can choose the wrong magnetic order, or give one to a crystal that really has none."], "structure": {"cell": {"a": 5.857, "c": 14.327}, "sites": [["Tl", "2b", 0, 0, 0.25], ["Tl", "4f", "1/3", "2/3", 0.0949], ["Ni", "2a", 0, 0, 0], ["Ni", "4f", "1/3", "2/3", 0.6545], ["F", "6h", 0.5183, 0.0366, 0.25], ["F", "12k", 0.1658, 0.3316, 0.5794]], "relaxed_in": "r²SCAN+U (U = 2.4 eV on Ni)", "before_relaxation": {"source": "a calculated one from the Materials Cloud three-dimensional crystals database, as copied in the data set Massive Atomic Diversity", "space_group": "P6_3/mmc", "cell": {"a": 5.798, "c": 14.21}, "sites": [["Tl", "2b", 0, 0, 0.25], ["Tl", "4f", "1/3", "2/3", 0.0936], ["Ni", "2a", 0, 0, 0], ["Ni", "4f", "1/3", "2/3", 0.6544], ["F", "6h", 0.5178, 0.0356, 0.25], ["F", "12k", 0.1655, 0.331, 0.5788]]}}, "values": {"formation_energy_eV_per_atom": -2.175, "energy_above_hull_meV_per_atom": 0, "band_gap_eV": 4.18, "gap_is_direct": true, "least_direct_gap_eV": 4.18, "density_g_per_cm3": 7.49, "volume_Å3_per_atom": 14.19, "magnetic_order": "ferrimagnetic", "kind_of_order_is_decided_in_this_method": true, "net_moment_μB_per_formula_unit": 0.67, "formation_energy_with_spin_orbit_eV_per_atom": -2.135, "band_gap_with_spin_orbit_eV": 4.12, "dimensions_of_bonding": 3, "is_polar": false, "nearest_neighbours_Å": {"Ni–F": 2.01, "Tl–F": 2.91}, "neighbours": {"Tl1": "12 F (6 at 2.93 and 6 at 2.97 Å) [TlF₁₂ anticuboctahedron]", "Tl2": "12 F (3 at 2.91, 6 at 2.94 and 3 at 3.02 Å) [TlF₁₂ cuboctahedron]", "Ni1": "6 F at 2.03 Å [NiF₆ octahedron]", "Ni2": "6 F (3 at 2.01 and 3 at 2.03 Å) [NiF₆ octahedron, angles 80 to 94°]", "F1": "2 Ni at 2.03 Å (85° apart) and 4 Tl (2 at 2.91 and 2 at 2.93 Å)", "F2": "2 Ni at 2.01 and 2.03 Å (178° apart) and 4 Tl (2 at 2.94, 1 at 2.97 and 1 at 3.02 Å)"}, "shortest_distances_of_other_pairs_Å": {"Ni–Ni": 2.74, "Tl–Ni": 3.49}, "lowest_mixture_of_other_formulas": [{"formula": "Tl2NiF4", "space_group": "I4/mmm", "share_of_atoms": 0.7, "formation_energy_eV_per_atom": -2.107, "structure_is_from": "the Materials Project"}, {"formula": "NiF2", "space_group": "P4_2/mnm", "share_of_atoms": 0.3, "formation_energy_eV_per_atom": -2.309, "structure_is_from": "the Materials Project"}], "energy_above_that_mixture_meV_per_atom": -7}, "measured": ["Measured: saturation moment per atom 0.084 μB (6H, 77 K)."], "notes_on_the_results": {"notes": ["Through its 12 F, Tl1 shares faces with 6 Tl and 8 Ni, and corners with 12 Tl. Through its 12 F, Tl2 shares faces with 7 Tl and 7 Ni, and corners with 9 Tl and 3 Ni. Through its 6 F, Ni1 shares faces with 8 Tl, and corners with 6 Ni (Ni–F–Ni 178°). Through its 6 F, Ni2 shares faces with 7 Tl and 1 Ni, and corners with 3 Tl and 3 Ni (Ni–F–Ni 178°).", "Another structure of this formula, one built by analogy with a form of TlFeF₃, in space group Pm-3m, lies 1 meV per atom below the crystal, which counts as a tie, and its volume is about 4% smaller.", "Occupations of the d shells' natural orbitals, out of 1 for each spin, with U = 2.4 eV on Ni: Ni1, majority 1.00 × 3, 0.99 × 2 and minority 1.00 × 3, 0.10 × 2; Ni2, majority 1.00 × 5 and minority 1.00 × 3, 0.11 × 2.", "The band gap is direct, at M. Both edges of the gap belong to the majority spin. The valence bands are as high at a point near k = (0.42, 0.17, 0), to within 0.01 eV. Here k is in the reciprocal axes of the conventional cell."]}, "run_times": {"relaxation_and_ground_state": ["The learned potential PET-OMat, first guess at the structure, which DFT may not use (30 atoms): 9 s on 4 vCPUs (AMD EPYC).", "Our DFT code, r²SCAN+U single point, 16 runs (30 atoms, 32 k-points): from 14 s (light settings) to 35 s (spin-polarised, light settings) on 4 vCPUs (AMD EPYC), summing to 7.2 min.", "Our DFT code, r²SCAN+U single point, 4 runs (60 atoms, 16 k-points, spin-polarised, light settings): 19 to 30 s each on 16 vCPUs (AMD EPYC), summing to 99 s.", "Our DFT code, r²SCAN+U relaxation, 4 runs (30 atoms, spin-polarised): from 21 s (147 k-points, 2 steps) to 33 s (147 k-points, 5 steps) on 16 vCPUs (AMD EPYC), summing to 1.8 min.", "Our DFT code, r²SCAN+U single point with band energies, 4 runs (30 atoms, spin-polarised): from 15 s (32 k-points, bands at 13 k-points) to 30 s (147 k-points, bands at 42 k-points) on 16 vCPUs (AMD EPYC), summing to 98 s.", "Our DFT code, r²SCAN+U+SOC single point with band energies (30 atoms, 32 k-points, bands at 13 k-points): 3.5 min on 16 vCPUs (AMD EPYC).", "Together these used 2.8 vCPU-hours."]}}